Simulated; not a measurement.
{"formula": "ZnTe", "space_group": "F-43m", "property": "relaxed structure and ground state", "method": {"name": "PBE0", "program": "dft", "in_general": "The crystal is relaxed with density functional theory in a plane-wave PAW code, using PBE0, a hybrid functional with a quarter of exact exchange, with spin. DFT starts from a learned potential's guess (PET-MAD or PET-OMat) where that lies near the starting structure, and from the starting structure too where the guess goes far. A few collinear magnetic orders are tried wherever a moment survives, and the relaxation keeps the starting symmetry unless such an order lowers it. All this is at 0 K, for perfectly ordered crystals, without zero-point energy, spin–orbit coupling, a Hubbard U or long-range dispersion forces. Here r²SCAN relaxes each crystal first and searches its magnetic orders. PBE0 then relaxes it again on a coarser k-mesh, and its energy is corrected to the usual mesh by the change that r²SCAN shows between the two. In HSE06, where we tested it, that leaves an error of about 2 meV per atom in an insulator, and up to 20 in a metal. Where both functionals give a crystal no moments and a gap of over 0.15 eV, and r²SCAN shows that the coarser mesh displaces its structure, that is corrected in the same way.", "caveats": ["Spin–orbit coupling, which is left out, may narrow this gap. In our tests on 257 tellurides, pooled over methods from PBE and r²SCAN to hybrids and G₀W₀, it took 0.2 eV off the gap in the median, and up to 0.6."]}, "values": {"volume_Å3_per_atom": 28.97, "density_g_per_cm3": 5.53, "formation_energy_eV_per_atom": -0.632, "band_gap_eV": 2.77, "least_direct_gap_eV": 2.77, "magnetic_order": "none"}, "structure": {"cell": {"a": 6.143}, "sites": [["Zn", "4a", 0, 0, 0], ["Te", "4c", 0.25, 0.25, 0.25]], "relaxed_in": "PBE0", "starting_structure": "a measured one from the Crystallography Open Database", "before_relaxation": {"space_group": "F-43m", "cell": {"a": 6.079}, "sites": [["Zn", "4a", 0, 0, 0], ["Te", "4c", 0.25, 0.25, 0.25]]}}, "measured": ["Measured at an unlisted temperature: a = 6.089 Å (Juza et al., Zeitschrift für anorganische und allgemeine Chemie 285, 61, 1956; COD 1540181). The relaxed volume is 2.7% larger.", "The calculation began from the structure of COD 1523214 (Baudour et al., Journal of Physics and Chemistry of Solids, 1989, doi:10.1016/0022-3697(89)90493-9)."], "notes_on_the_results": {"notes": ["Relaxed ZnTe: space group F-43m, 2 atoms in the primitive cell, 28.97 Å³ per atom, 5.53 g/cm³", "Neighbours: Zn has 4 Te at 2.66 Å [ZnTe₄ tetrahedron]. Te has 4 Zn at 2.66 Å.", "Formation energy: −0.632 eV per atom, from hcp Zn (space group P6_3/mmc) and trigonal Te (space group P3_121).", "Magnetism: no moments.", "r²SCAN had relaxed the crystal to 28.60 Å³ per atom.", "Band gap (PBE0): 2.77 eV, direct, at Γ. Spin–orbit coupling, which is left out, may narrow this gap. In our tests on 257 tellurides, pooled over methods from PBE and r²SCAN to hybrids and G₀W₀, it took 0.2 eV off the gap in the median, and up to 0.6. On this structure r²SCAN's gap is 1.72 eV, and direct."]}, "run_times": {"this_calculation": ["r²SCAN single point, 4 runs (2 atoms): from 1 s (5×5×5 k-mesh) to 4 s (6×6×6 k-mesh, spin-polarised) on 4 vCPUs (Intel Xeon), summing to 10 s.", "r²SCAN relaxation (2 atoms, 6×6×6 k-mesh, 3 steps): 3 s on 4 vCPUs (Intel Xeon).", "PBE0 relaxation (2 atoms, 5×5×5 k-mesh, 4 steps): 52 s on 16 vCPUs (Intel Xeon).", "r²SCAN single point with band energies, 2 runs (2 atoms, 6×6×6 k-mesh): 1 s (bands at 9 k-points) and 2 s (bands at 45 k-points) on 4 vCPUs (Intel Xeon).", "PBE0 single point with band energies (2 atoms, 6×6×6 k-mesh, bands at 2 k-points): 7 s on 16 vCPUs (Intel Xeon).", "Together these used 17 vCPU-minutes."]}}